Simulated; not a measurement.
{"formula": "CaNiGe2O6", "space_group": "P2_1/c", "property": "altermagnetism and spin splitting", "method": {"name": "r²SCAN+U (U = 2.4 eV on Ni)", "program": "dft", "known_error": "Its classing of a given order agreed with a second analysis for all 137 antiferromagnets in our tests, so it is as sure as the calculated order and structure."}, "notes": ["The remaining notes are on the crystal's structure and ground state.", "In our tests on oxides of divalent Mn or Ni, the gap in r²SCAN with a U was mostly too narrow, by up to 1.8 eV.", "r²SCAN+U can choose the wrong magnetic order, or give one to a crystal that really has none."], "caution": "The crystal's structure or ground state is in some doubt; see the notes after the results.", "values": {"is_altermagnet": false, "largest_spin_moment_within_a_sphere_μB": 1.7, "best_other_order_less_best_altermagnet_meV_per_magnetic_atom": -4.8}, "measured": ["Measured on CaNiGe2O6 (C2/c): ordered moment 2.09 μB (for Ni, 1.4 K, neutron powder diffraction)."], "structure": {"cell": {"a": 10.133, "b": 8.957, "c": 5.273, "beta": 103.32}, "sites": [["Ca", "4e", 0.2317, 0.0509, 0.033], ["Ni", "4e", 0.2608, 0.6642, 0.0363], ["Ge", "4e", 0.0159, 0.149, 0.3984], ["Ge", "4e", 0.4611, 0.1505, 0.6888], ["O", "4e", 0.0889, 0.5261, 0.8555], ["O", "4e", 0.1068, 0.2436, 0.6833], ["O", "4e", 0.1468, 0.669, 0.3047], ["O", "4e", 0.3739, -0.0027, 0.7539], ["O", "4e", 0.3628, 0.6542, 0.7449], ["O", "4e", 0.3964, 0.2003, 0.3546]], "relaxed_in": "r²SCAN+U (U = 2.4 eV on Ni)", "starting_structure": "a calculated one from the Materials Project"}, "ground_state": {"method": "r²SCAN+U", "program": "dft", "energy_above_hull_meV_per_atom": 22, "magnetic_order": "antiferromagnetic"}, "notes_on_the_results": {"notes": ["In the calculated order, spins are parallel out to 5.27 Å, and opposed in all of the Ni–Ni pairs at 5.76 Å and in all at 5.98 Å. The real crystal's pattern can be another.", "It isn't an altermagnet, since an inversion takes one spin's atoms to the other's, which makes the two spins' bands the same at every k-point. Of the orders that were searched, the best altermagnet lies 4.8 meV per Ni higher. That compares the best order of each sort on the structure and k-points of the search's rougher runs, and so leaves out what each gains by relaxing.", "The remaining notes are on the crystal's structure and ground state.", "Started from a learned potential's guess instead, DFT relaxes the crystal into another form, with space group C2/c and 11.78 Å³ per atom, which is 16 meV per atom lower.", "Another structure of this formula, one from the Materials Project in space group C2/c, lies 16 meV per atom below the crystal."]}}